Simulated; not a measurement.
{"formula": "Au6ZnGa", "space_group": "P-1", "property": "orbital make-up of the electronic states", "method": {"name": "r²SCAN, with Löwdin's projections of the states", "program": "our DFT code", "known_error": "In our tests on 61 crystals, our DFT code and VASP agreed within 0.05 eV on a centre and 1 point on a share nine times in ten, but another choice of orbitals often changes a share by 10 to 60% of itself, and typically moves a centre by 0.1 eV, or by 0.3 for an early metal's d and 0.7 for a metal's p."}, "notes": ["Our DFT code projects the states on free atoms' orbitals, made orthogonal by Löwdin's method, and our own script averages over energy, so counts and shares are approximate.", "A shell's centre is the mean energy of the middle 80% of its filled states, over all its element's atoms, and its marks are the means around their 10% and 90% points. Its count includes its share of the bonds, so a formally empty shell has one too.", "In our tests against measurement (in arXiv:1505.05245 and arXiv:2007.11150), r²SCAN put the d states of Zn and Cd 1.6 to 3.2 eV too high.", "Energies are from the Fermi level, and states are counted down to −12 eV, or −17 for Zn 3d, Ga 4s and Ga 4p. A shell may have gaps between its marks, so its centre is a mean and needn't be a level. Weight in a distant band can pull a mark far out, and the centre too.", "Densities of states are of both spins, and are converged to about 5%, except beside narrow peaks and in dips. Those at the Fermi level are averaged over about 0.1 eV, so beside a steep edge they take in its tail.", "These states are calculated without spin–orbit coupling, which would split Au 5d."], "caution": "Some of these results are doubtful; see the notes after them.", "structure": {"cell": {"a": 5.452, "b": 5.407, "c": 5.409, "alpha": 72.94, "beta": 71.85, "gamma": 75.77}, "sites": [["Au", "2i", 0.026, 0.748, 0.4844], ["Au", "2i", 0.2487, 0.5218, 0.9854], ["Au", "2i", 0.4979, 0.0038, 0.7498], ["Zn", "1a", 0, 0, 0], ["Ga", "1h", 0.5, 0.5, 0.5]], "relaxed_in": "r²SCAN", "starting_structure": "a calculated one from the Alexandria database"}, "values": {"filled_shells": {"Au 5d": {"electrons_per_atom": 9.7, "centre_eV": -4.64, "lower_mark_eV": -6.5, "upper_mark_eV": -3.0}, "Zn 3d": {"electrons_per_atom": 10.0, "centre_eV": -7.71, "lower_mark_eV": -7.9, "upper_mark_eV": -6.6}, "Ga 4s": {"electrons_per_atom": 1.5, "centre_eV": -6.68, "lower_mark_eV": -9.4, "upper_mark_eV": -0.9}, "Ga 4p": {"electrons_per_atom": 2.4, "centre_eV": -4.34, "lower_mark_eV": -7.4, "upper_mark_eV": -0.9}}, "states_at_the_fermi_level_per_eV_per_atom": 0.27, "mean_states_per_eV_per_atom_in_ranges_from_the_fermi_level": {"−1.5 to 0 eV": 0.27, "−0.3 to 0 eV": 0.3, "0 to 0.3 eV": 0.25, "0 to 1.5 eV": 0.31}, "shares_at_the_fermi_level_percent": {"Au 5d": 22, "Ga 4p": 13, "Ga 4s": 8, "the rest": 56}, "states_at_the_fermi_level_per_eV_per_atom_of_its_element": {"Au 5d": 0.079, "Zn 3d": 0.006, "Ga 4s": 0.17, "Ga 4p": 0.29}}, "ground_state": {"method": "r²SCAN", "program": "our DFT code", "energy_above_hull_meV_per_atom": 72, "magnetic_order": "none"}, "notes_on_the_results": {"notes": ["Within 1.5 eV of the Fermi level the density of states, per eV and atom and averaged over about 0.1 eV, is highest (0.37) at +0.95 eV. Within 1.5 eV of the Fermi level it is lowest (0.20) at −0.60 eV.", "The rest of the states lies in shells that aren't named, such as most elements' outer s, or in no orbital, as between the atoms. At the Fermi level it is so large that the named shells are a poor description. Most metals' empty p shells aren't projected on, so their neighbours' counts and shares take in part of that weight."]}, "run_times": {"this_property": ["Our DFT code, r²SCAN single point with density of states (8 atoms, 7×7×7 k-mesh, 13×13×13 k-mesh for the density of states): 62 s on 16 vCPUs (Intel Xeon)."]}}